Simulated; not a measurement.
{"formula": "BaBiO3", "space_group": "P2_1/c", "property": "point defect", "of": {"defect": "O vacancy", "site": ["O", "4e", 0.2127, 0.7295, 0.4616]}, "method": {"name": "r²SCAN supercell at one k-point, searched from several starting structures in PBEsol, corrected for its size, and set against HSE06's band edges", "program": "VASP 6.6.1, with our DFT code for the band edges and the permittivity, and pydefect 0.10.1 for the correction", "known_error": "Seven anion vacancies' levels were 0.6 eV from measured ones on average; formation energies were 0.5 eV off for Schottky and Frenkel pairs, nearly all in halides, and a like calculation of neutral oxygen vacancies was 0.8 eV off."}, "caution": "Some of these results are doubtful; see the notes after them.", "structure": {"cell": {"a": 6.2, "b": 6.154, "c": 10.645, "beta": 125.31}, "sites": [["Ba", "4e", 0.243, 0.0103, 0.7491], ["Bi", "2a", 0, 0, 0], ["Bi", "2d", 0.5, 0, 0.5], ["O", "4e", 0.1871, 0.2455, 0.461], ["O", "4e", 0.2127, 0.7295, 0.4616], ["O", "4e", 0.3103, 0.0071, 0.2395]], "relaxed_in": "r²SCAN", "starting_structure": "a measured one from the Crystallography Open Database"}, "values": {"host_band_gap_eV": 0.7, "stable_charges": [2, 0], "further_charges_may_be_stable": true, "transition_levels": [{"charges": "+2/0", "above_valence_band_eV": 0.47, "below_conduction_band_eV": 0.23}], "formation_energy_with_fermi_level_at_valence_band_top_eV": {"+2": -0.25, "0": 0.7, "-2": 2.55}, "formation_energy_with_fermi_level_in_mid_gap_eV": 0.45, "growth_for_these_energies": {"favours_the_defect": "most", "chemical_potentials_from_elements_at_0_K_eV": {"O": -1.13}, "in_equilibrium_with": ["solid Ba₂Bi₂O₅ from the Materials Project"]}, "opposite_growth": {"chemical_potentials_from_elements_at_0_K_eV": {"O": -1.1}, "in_equilibrium_with": ["O₂ gas at 1000 K and 1 bar"], "adds_to_formation_energy_eV": 0.03}}, "ground_state": {"method": "r²SCAN", "program": "our DFT code", "energy_above_hull_meV_per_atom": 0, "magnetic_order": "none"}, "notes_on_the_results": {"notes": ["Charges from +2 to −2 were calculated, in a supercell of 80 atoms whose images lie 12.3 Å apart. There, at one mean-value k-point, away from Γ, VASP relaxed 16 defect structures with PBEsol, and then, with r²SCAN, the best at each charge that the defect held. A relaxation stops, often at its first step in the second functional, once it is predicted to gain under 4 meV more in the first or 8 meV in the second, and that gain is counted. One that runs out of steps may have up to 50 meV left. The size correction (after Kumagai and Oba) uses a static permittivity of 31 to 39 by axis. Of three sites it is on the one that is lowest at a charge of 0, by 0.00 and 0.13 eV in PBEsol. Its other charges were started only there, and on another site its levels may differ.", "Aligned by the mean electrostatic potential, HSE06's valence-band top lies 0.32 eV below r²SCAN's, and its conduction-band bottom 0.09 eV above r²SCAN's, whose gap is 0.29 eV with the supercell's settings. These values leave out spin–orbit coupling, which narrows the ground state's gap by 0.08 eV. Unless it is said below, a deep level stays put while those edges move, so its depth changes by that edge's shift.", "The level (+2/0) takes more than one electron at once (negative U), and there the charge +1 lies 0.22 eV higher by a hydrogen-like estimate. No negative state was found to be stable in the gap (though the crossing (0/−2) lies only 0.23 eV inside the conduction band).", "At a charge of 0, its 2 nearest Bi (at first 2.13 to 2.30 Å away) move about 0.1 Å inwards. At a charge of +2, its 2 nearest Bi (at first 2.13 to 2.30 Å away) move about 0.1 Å inwards.", "A separate search, for the crystal's doping limits, found this defect lower, with a formation energy at the valence-band top of −0.58 eV at a charge of +4, though perhaps on another site. So a stable charge or a level may be missing or wrong here.", "O₂ is taken as no richer than at 1000 K and 1 bar, and all else is at 0 K. With the Fermi level less than 0.13 eV above the valence-band top its energy is below zero, so it would form until it had pushed the Fermi level back.", "The remaining notes are on the crystal's structure and ground state.", "In r²SCAN, a gap as narrow as this crystal's is often half the real one, or less."]}, "run_times": {"this_property": ["Our DFT code, r²SCAN single point (20 atoms, 36 k-points): 12 s on 4 vCPUs (AMD EPYC).", "Our DFT code, r²SCAN single point (20 atoms, 108 k-points): 12 s on 16 vCPUs (AMD EPYC).", "Our DFT code, HSE06 single point with band energies (20 atoms, 48 k-points, bands at 7 k-points): 5.0 min on 16 vCPUs (AMD EPYC).", "Our DFT code, r²SCAN single point with band energies (20 atoms, 75 k-points, bands at 4 k-points): 9 s on 16 vCPUs (AMD EPYC).", "Our DFT code, r²SCAN DFPT Γ-point phonons, permittivity and Born charges with their ground state (20 atoms, 72 k-points, 384-point k-mesh for the density and further k-points of its own for the field's response): 4.7 min on 16 vCPUs (AMD EPYC).", "pydefect, finite-size charge corrections, 13 runs: 2 to 3 s each on 4 vCPUs (AMD EPYC), summing to 27 s.", "Its runs, timed or not, include those on the perfect crystal, and any on an element, but not those behind its hull of competing phases."]}}